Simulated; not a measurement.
{"formula": "KLaP4O12", "space_group": "P2_1", "property": "spin–orbit splittings at the band edges", "method": {"name": "r²SCAN with spin–orbit coupling", "program": "dft", "known_error": "In our tests on 11 semiconductors with no atom heavier than tellurium, r²SCAN's split-off energies were typically 5% under the measured ones (in Carrier and Wei, arXiv:cond-mat/0403409), while its gaps are usually too narrow, and its spin splittings have had only one test against measurement (Sakano et al., arXiv:1205.3005)."}, "notes": ["The bands, and so the gap, were made self-consistent with spin–orbit coupling, with no atom moved.", "Coordinates of k are in the reciprocal axes of the conventional cell.", "The remaining notes are on the crystal's structure and ground state.", "The gap in r²SCAN is typically 20 to 30% too narrow, by our tests."], "values": {"r²SCAN_gap_without_the_coupling_eV": 5.9, "r²SCAN_gap_with_the_coupling_eV": 5.81, "valence_top_at": "near k = (0.42, 0, 0.42)", "conduction_bottom_at": "near k = (0.33, 0, −0.33)", "valence_spin_splitting_meV": 4, "valence_spin_splitting_coefficient_α_eV_Å": 0.06, "conduction_spin_splitting_meV": 7, "conduction_spin_splitting_coefficient_α_eV_Å": "under 0.05"}, "structure": {"cell": {"a": 7.335, "b": 8.585, "c": 8.104, "beta": 92.06}, "sites": [["K", "2a", 0.2298, 0.0104, 0.2798], ["La", "2a", 0.2661, 0.693, 0.758], ["P", "2a", 0.0674, 0.0705, 0.899], ["P", "2a", 0.1236, 0.4397, 0.3954], ["P", "2a", 0.3969, 0.2686, 0.8922], ["P", "2a", 0.4979, 0.0457, 0.6195], ["O", "2a", 0.0413, 0.2869, 0.3491], ["O", "2a", 0.0468, 0.5727, 0.2724], ["O", "2a", 0.0582, 0.6045, 0.9649], ["O", "2a", 0.1091, 0.4982, 0.5672], ["O", "2a", 0.1855, 0.9311, 0.9248], ["O", "2a", 0.1873, 0.2224, 0.8641], ["O", "2a", 0.3326, 0.4323, 0.3467], ["O", "2a", 0.3299, 0.9481, 0.6113], ["O", "2a", 0.4186, 0.4266, 0.8206], ["O", "2a", 0.4556, 0.2387, 0.0676], ["O", "2a", 0.4708, 0.6475, 0.5258], ["O", "2a", 0.491, 0.6456, 0.2144]], "relaxed_in": "r²SCAN", "starting_structure": "a calculated one from the Materials Project"}, "ground_state": {"method": "r²SCAN", "program": "dft", "energy_above_hull_meV_per_atom": 0, "magnetic_order": "none"}, "notes_on_the_results": {"notes": ["Without the coupling, neither edge is a threefold level that lies clear of the other bands, so no split-off energy is given.", "Spins at the valence edge: the band's two branches lie 4.1 meV apart. The edge lies 0.098 Å⁻¹ from the zone-boundary point k = (0.5, 0, −0.5), where time reversal makes them meet, and 3.4 meV higher than the band there. Near that point they part by 2αk, with a linear coefficient α of 0.06 eV Å along [2 0 3] and next to nothing across it. The spins keep mostly to one axis, roughly along [1 0 0]. Their component along it makes up 99% of their squared length, with each direction of k weighted by its splitting squared. Rashba's pattern makes up 27% of the spins' squared length, with the same weights.", "Spins at the conduction edge: the band's two branches lie 7.0 meV apart. The edge lies 0.189 Å⁻¹ from the zone-boundary point k = (0.5, 0, −0.5), where time reversal makes them meet, and 2.0 meV lower than the band there. Near that point they have no splitting that is linear in k, or one with a coefficient under 0.05 eV Å. The fit gives about 0.023, which is too small to be resolved here."]}, "run_times": {"this_property": ["r²SCAN+SOC single point with band energies (36 atoms, 3×3×3 k-mesh, with a search for the band edges over many further k-points): 2.9 min on 16 vCPUs (AMD EPYC)."]}}